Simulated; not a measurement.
{"formula": "Y2Zn4Ga3Al", "space_group": "P-4m2", "property": "orbital make-up of the electronic states", "method": {"name": "r²SCAN, with Löwdin's projections of the states", "program": "our DFT code", "known_error": "In our tests on 61 crystals, our DFT code and VASP agreed within 0.05 eV on a centre and 1 point on a share nine times in ten, but another choice of orbitals often changes a share by 10 to 60% of itself, and typically moves a centre by 0.1 eV, or by 0.3 for an early metal's d and 0.7 for a metal's p."}, "notes": ["Our DFT code projects the states on free atoms' orbitals, made orthogonal by Löwdin's method, and our own script averages over energy, so counts and shares are approximate.", "A shell's centre is the mean energy of the middle 80% of its filled states, over all its element's atoms, and its marks are the means around their 10% and 90% points. Its count includes its share of the bonds, so a formally empty shell has one too.", "In our tests against measurement (in arXiv:1505.05245 and arXiv:2007.11150), r²SCAN put the d states of Zn and Cd 1.6 to 3.2 eV too high.", "Energies are from the Fermi level, and states are counted down to −17 eV. A shell may have gaps between its marks, so its centre is a mean and needn't be a level. Weight in a distant band can pull a mark far out, and the centre too.", "Densities of states are of both spins, and are converged to about 5%, except beside narrow peaks and in dips. Those at the Fermi level are averaged over about 0.1 eV, so beside a steep edge they take in its tail.", "The rest of the states lies in shells that aren't named, such as most elements' outer s, or in no orbital, as between the atoms. Most metals' empty p shells aren't projected on, so their neighbours' counts and shares take in part of that weight.", "The d shell of Y is wide enough to take in part of the neighbours' states, so its weight in the filled states and at the Fermi level can be too high."], "structure": {"cell": {"a": 4.074, "c": 10.805}, "sites": [["Y", "2g", 0, 0.5, 0.2466], ["Zn", "1a", 0, 0, 0], ["Zn", "1b", 0.5, 0.5, 0], ["Zn", "2g", 0, 0.5, 0.6414], ["Ga", "1c", 0.5, 0.5, 0.5], ["Ga", "2g", 0, 0.5, 0.8626], ["Al", "1d", 0, 0, 0.5]], "relaxed_in": "r²SCAN", "starting_structure": "a calculated one from the Alexandria database"}, "values": {"filled_shells": {"Y 4d": {"electrons_per_atom": 2.3, "centre_eV": -2.36, "lower_mark_eV": -7.0, "upper_mark_eV": -0.4}, "Zn 3d": {"electrons_per_atom": 9.9, "centre_eV": -7.78, "lower_mark_eV": -8.2, "upper_mark_eV": -7.3}, "Ga 4s": {"electrons_per_atom": 1.3, "centre_eV": -6.98, "lower_mark_eV": -9.6, "upper_mark_eV": -2.7}, "Ga 4p": {"electrons_per_atom": 3.0, "centre_eV": -3.02, "lower_mark_eV": -7.2, "upper_mark_eV": -0.8}, "Al 3p": {"electrons_per_atom": 2.6, "centre_eV": -3.63, "lower_mark_eV": -8.5, "upper_mark_eV": -0.9}}, "states_at_the_fermi_level_per_eV_per_atom": 0.23, "mean_states_per_eV_per_atom_in_ranges_from_the_fermi_level": {"−1.5 to 0 eV": 0.38, "−0.3 to 0 eV": 0.28, "0 to 0.3 eV": 0.18, "0 to 1.5 eV": 0.27}, "shares_at_the_fermi_level_percent": {"Y 4d": 42, "Ga 4p": 32, "Al 3p": 8, "Ga 4s": 3, "Zn 3d": 2, "the rest": 13}, "states_at_the_fermi_level_per_eV_per_atom_of_its_element": {"Y 4d": 0.49, "Zn 3d": 0.012, "Ga 4s": 0.02, "Ga 4p": 0.25, "Al 3p": 0.19}}, "ground_state": {"method": "r²SCAN", "program": "our DFT code", "energy_above_hull_meV_per_atom": 8, "magnetic_order": "none"}, "notes_on_the_results": {"notes": ["Within 1.5 eV of the Fermi level the density of states, per eV and atom and averaged over about 0.1 eV, is highest (0.50) at +1.45 eV. Within 1.5 eV of the Fermi level it is lowest (0.16) at +0.25 eV."]}, "run_times": {"this_property": ["Our DFT code, r²SCAN single point with density of states (10 atoms, 324 k-points, 1,536-point k-mesh for the density of states): 22 s on 16 vCPUs (AMD EPYC)."]}}